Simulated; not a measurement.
{"formula": "Tb7PtI12", "space_group": "R-3", "property": "band gap and magnetic moments under pressure", "method": {"name": "r²SCAN+rVV10, from cells of slightly less and more volume with the shape and atoms relaxed, at 0 K", "program": "our DFT code", "known_error": "In our tests of r²SCAN on nine mostly stiff crystals without moments, the gap's dE/d ln V was on average 1.0 eV from the measured one and its dE/dP 7 meV per GPa, though a soft crystal's error per GPa can be many times that, and those tests say nothing of a magnet's slopes; none of those tests used our PAW files with 4f in the core."}, "notes": ["With 4f held in the core, the band edges are those of the other electrons, and the real crystal may have a 4f level between them.", "The slopes leave out spin–orbit coupling, which can change them.", "The remaining notes are on the crystal's structure and ground state.", "Tb is calculated as trivalent, with its 4f electrons held in the core, so their moment and levels are left out. Its PAW file is pslibrary's, regenerated with an added f projector that was set by agreement with VASP.", "The ground state's values with spin–orbit coupling are our DFT code's without it, plus the changes that VASP finds in r²SCAN, since our DFT code can't add it with our PAW files that hold 4f electrons in the core.", "r²SCAN+rVV10 can choose the wrong magnetic order, or give one to a crystal that really has none."], "caution": "Some of these results are doubtful; see the notes after them.", "values": {"gap_slope_with_pressure_meV_per_GPa": -74.6, "gap_slope_with_log_volume_eV": 1.83, "least_direct_gap_slope_with_log_volume_eV": -0.38, "log_moment_slope_with_log_volume": 0.45, "hydrostatic_bulk_modulus_GPa": 24.5}, "structure": {"cell": {"a": 15.505, "c": 10.515}, "sites": [["Tb", "3a", 0, 0, 0], ["Tb", "18f", 0.0448, 0.1601, 0.3507], ["Pt", "3b", 0, 0, 0.5], ["I", "18f", 0.0187, 0.5869, 0.162], ["I", "18f", 0.0525, 0.1866, 0.8417]], "relaxed_in": "r²SCAN+rVV10", "starting_structure": "a calculated one from the Materials Project"}, "ground_state": {"method": "r²SCAN+rVV10", "program": "our DFT code", "energy_above_hull_meV_per_atom": 6, "band_gap_eV": 0.19, "band_gap_with_spin_orbit_eV": 0.18, "magnetic_order_without_4f_moments": "antiferromagnetic"}, "notes_on_the_results": {"notes": ["With 1% less and more volume (steps of 0.01 in ln V), and the shape and atoms relaxed, in the same magnetic order, the pressure changes by +0.25 and −0.24 GPa, which is a bulk modulus of 24.5 GPa. Each 1% of volume changes a by 0.32% and c by 0.35%.", "The r²SCAN+rVV10 gap changes by −19 meV when squeezed and by +17 meV when stretched, so dE/d ln V is 1.83 eV and dE/dP is −74.6 meV per GPa.", "The least direct gap changes by +4 meV when squeezed and by −4 meV when stretched, so its dE/d ln V is −0.38 eV and its dE/dP is 15.4 meV per GPa.", "The integral of the spin density's size, which is 0.05 μB per atom, changes by −0.47% when squeezed and by +0.43% when stretched, so d ln m/d ln V is 0.45.", "A slope of under 1 eV in the volume is within the method's error, so even its sign is unsure.", "The remaining notes are on the crystal's structure and ground state.", "The spins lie 9.6 Å or more apart and hardly couple, so they would be paramagnetic at all but the lowest temperatures.", "The ground state's band edges weren't searched for again with spin–orbit coupling, so its gap with that may be too wide.", "In r²SCAN+rVV10, a gap as narrow as this crystal's is often half the real one, or less."]}, "run_times": {"this_property": ["Our DFT code, r²SCAN+rVV10 relaxation in a fixed cell, 9 runs (40 atoms, 32 k-points, spin-polarised): from 81 s (1 step) to 6.2 min (5 steps) on 16 vCPUs (AMD EPYC), summing to 36 min.", "Our DFT code, r²SCAN+rVV10 single point with band energies, 3 runs (40 atoms, 32 k-points, bands at 65 k-points, spin-polarised): 3.1 to 4.0 min each on 16 vCPUs (AMD EPYC), summing to 11 min.", "Together these used 12 vCPU-hours."]}}